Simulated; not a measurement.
{"material": "amorphous SiO₂/largely crystalline HfO₂ with an oxide layer of 75% Ca and 25% Sc", "family": "dipole layers between amorphous silica and largely crystalline hafnia", "design": {"dopant": "Ca", "codopant": "Sc", "share": 25}, "added_cations_1e14_per_cm2": {"Ca": 5.44, "Sc": 1.81}, "method": "Learned potentials made this structure. NEP89 quenched the two films, and PET-MAD relaxed them, and then, with every mass set to 25 u, melted the middle of the stack at 5000 K, held it at 3200 K for 4.5 ps, cooled it to 1400 K in 9 ps and then to 100 K, and relaxed it. r²SCAN at 500 eV (PAW, Γ point, dipole correction) then relaxed it for up to 12 steps, towards 0.12 eV/Å. Atoms tagged 0 stayed where the potentials put them, and those tagged 2 moved as one body. The undoped stacks' and crystalline oxides' values were calculated beforehand in the DFT code, with the same PAW files. A threshold shift is the vacuum step of a blank, which is the same stack with a layer of HfO₂, less this stack's.", "check_against_measurements": "This method missed its check: for six elements, differences between mean shifts were 0.32 V off, where 0.25 was allowed and predicting no change gives 0.44. That supports a large change's direction, and not its size. The other quantities are unchecked. No measured shift was compared for Ca. Measured with Sc alone, in other stacks: −0.05 V for a whole film of its oxide, with fixed charge taken out (Adachi et al., ECS Transactions 11(4), 157, 2007).", "limits": "There is no silicon channel, gate metal or fixed charge, and the layer was put at the interface by hand. The potentials have no explicit long-range electrostatics. PET-MAD's energies favour large dipoles more than r²SCAN's do, so it probably exaggerates differences between layers. The slab's free faces can set its gap. The melt's height is fixed by an assumed volume for each oxide, which the added thickness mostly repeats.", "note": "This is one small glass. Its step scatters from glass to glass by 0.6 to 1.2 V, depending on the layer, so only the mean of many is a prediction. A state's shares are as the DFT code divides it among the atoms, and another division would give other shares.", "zero_of_the_shifts": "The blank only adds HfO₂ to HfO₂, which should shift nothing, yet its vacuum step lies 0.26 ± 0.05 V from that of the stack with no layer, for an unknown cause. So the zero of these shifts is unsure by about that much, and those from the blank were mostly more negative than the measured ones.", "threshold_shift_of_all_cells_V": {"mean": -0.64, "standard_error": 0.078, "cells": 128, "mean_from_the_stack_with_no_layer": -0.376}, "r2SCAN": {"vacuum_step_hafnia_less_silica_eV": -0.234, "slab_gap_eV": 4.295, "highest_filled_state_shares": {"Si": 0.0, "O": 0.95, "Hf": 0.04, "Ca": 0.0, "Sc": 0.0}, "lowest_empty_state_shares": {"Si": 0.17, "O": 0.68, "Hf": 0.02, "Ca": 0.11, "Sc": 0.02}, "threshold_shift_V": -1.607, "largest_force_left_eV_per_angstrom": 0.108, "dopants": {"Ca": {"effective_coordination_number": 4.27, "oxygen_bond_angstrom": 2.289, "share_of_its_oxygens_on_Si": 0.58, "share_of_its_oxygens_on_Hf": 0.42}, "Sc": {"effective_coordination_number": 3.79, "oxygen_bond_angstrom": 2.0, "share_of_its_oxygens_on_Si": 0.57, "share_of_its_oxygens_on_Hf": 0.29}}, "Si_O_Si_bridges": 43, "oxygens_on_one_Si": 10, "O_O_bonds": 0}, "structure_from_the_learned_potentials": {"cell_angstrom": [10.5, 10.5, 29.0], "elements": "Si O O O O Si Si O O O Si O Si O O Si Si O Si Si O O O O O O O Si O O Si O O O O O O O Si O Si Si O O Si O Si O O O O Si O O O O Si O O O Si O O Si O O Si O O Si Si Si O O O O Hf O O Hf Hf O O O O O Hf O O O O O Hf O O O Hf O O O O O O Hf O O Hf Hf Hf O O O O O Hf O O Hf Hf Hf O O Hf O O Hf O O O O Hf Hf O O Hf O Hf O Hf Hf O Hf Hf O Ca Ca O O Ca Ca Ca O Sc O O Sc O Ca O O O", "tags": "11111010010010001101010101001101001111001001101010010010000111100101101111211121121112111212112221221111212212122111111222222121212211222212222211111111111111111", "positions_angstrom": [[10.389, 2.662, 15.594], [8.058, 9.575, 12.12], [3.076, 10.049, 11.654], [9.511, 8.324, 13.668], [8.442, 4.941, 12.995], [1.683, 9.349, 6.039], [9.353, 6.524, 9.779], [3.358, 4.165, 8.634], [4.925, 0.256, 5.796], [8.988, 7.572, 10.963], [9.61, 0.079, 6.223], [5.833, 0.377, 8.263], [1.119, 2.438, 13.0], [0.012, 7.313, 8.915], [5.95, 8.423, 5.467], [5.747, 9.278, 8.533], [7.46, 2.233, 9.973], [3.31, 6.197, 12.842], [7.364, 8.308, 6.311], [4.692, 2.804, 10.876], [2.105, 6.207, 7.882], [0.016, 3.502, 12.429], [8.967, 1.576, 6.045], [8.839, 2.961, 18.054], [4.511, 8.769, 7.588], [5.936, 9.061, 10.147], [7.072, 8.589, 7.894], [4.584, 9.181, 5.993], [7.157, 0.791, 10.609], [1.158, 1.26, 11.922], [1.116, 0.447, 8.344], [4.476, 4.263, 11.54], [8.209, 4.13, 6.735], [3.106, 8.949, 5.316], [9.049, 6.859, 15.626], [3.529, 0.443, 14.059], [5.994, 2.932, 9.913], [4.737, 1.811, 12.152], [8.014, 2.541, 6.967], [8.266, 6.064, 8.635], [10.231, 7.787, 15.105], [0.682, 6.831, 7.51], [0.907, 7.991, 6.432], [0.378, 9.277, 11.844], [6.667, 9.946, 11.321], [1.533, 2.036, 8.329], [9.402, 8.647, 12.088], [8.243, 2.182, 8.539], [2.012, 5.133, 10.683], [2.145, 10.183, 7.35], [6.48, 2.259, 6.559], [1.514, 10.319, 11.328], [10.131, 0.107, 7.78], [10.202, 5.732, 6.854], [0.635, 1.701, 14.41], [7.892, 6.78, 6.142], [8.597, 5.654, 7.086], [3.987, 2.076, 7.369], [8.492, 9.428, 5.903], [9.721, 5.188, 10.614], [3.518, 5.602, 11.41], [3.88, 6.368, 9.978], [8.34, 3.018, 11.062], [5.31, 1.259, 7.0], [0.48, 10.253, 5.345], [3.508, 2.084, 10.033], [3.064, 2.584, 8.567], [1.307, 10.289, 9.76], [5.58, 9.988, 12.552], [2.675, 5.5, 9.202], [4.152, 0.336, 12.611], [9.171, 4.185, 11.795], [1.92, 0.099, 17.964], [0.32, 2.644, 19.657], [1.961, 9.264, 21.871], [5.29, 0.294, 17.944], [7.258, 9.449, 18.223], [0.22, 7.888, 19.816], [8.96, 9.264, 21.869], [3.721, 9.311, 18.248], [1.961, 6.658, 19.547], [3.711, 8.938, 23.683], [3.678, 7.9, 19.744], [1.926, 5.195, 18.02], [0.256, 0.074, 20.025], [1.957, 1.292, 21.669], [0.116, 4.128, 18.302], [0.241, 5.349, 20.026], [3.718, 5.372, 19.946], [5.46, 4.012, 21.869], [7.229, 7.969, 19.835], [8.961, 4.016, 21.873], [5.491, 6.897, 19.589], [7.272, 10.133, 16.273], [3.71, 1.245, 23.624], [0.209, 6.497, 23.634], [3.712, 10.377, 22.153], [7.238, 5.456, 20.046], [7.211, 6.496, 23.629], [1.962, 4.016, 21.868], [5.524, 8.275, 18.017], [7.144, 0.198, 19.908], [3.682, 0.171, 20.015], [5.395, 1.575, 19.476], [0.213, 3.686, 23.682], [8.929, 8.223, 18.035], [5.46, 7.792, 23.259], [0.209, 10.379, 22.154], [7.244, 4.269, 18.376], [7.209, 3.686, 23.684], [7.137, 2.711, 19.822], [0.21, 8.94, 23.682], [8.958, 1.292, 21.672], [3.466, 2.616, 19.141], [3.938, 4.298, 17.996], [8.924, 1.982, 15.492], [9.08, 0.219, 18.131], [8.918, 1.575, 19.563], [8.943, 6.849, 19.582], [8.96, 7.792, 23.26], [8.962, 6.543, 21.675], [3.712, 6.496, 23.631], [5.46, 2.54, 23.259], [5.458, 1.291, 21.673], [0.21, 1.246, 23.626], [1.929, 1.356, 19.568], [7.208, 8.937, 23.684], [1.884, 7.977, 17.943], [5.458, 6.539, 21.676], [5.844, 1.836, 14.938], [8.96, 2.541, 23.258], [1.959, 7.793, 23.263], [0.022, 9.198, 15.933], [5.546, 5.542, 18.09], [0.211, 5.131, 22.16], [5.461, 9.262, 21.867], [3.711, 5.13, 22.158], [7.211, 1.245, 23.63], [0.158, 9.278, 18.324], [7.211, 5.128, 22.157], [1.959, 6.543, 21.678], [1.96, 2.541, 23.255], [7.212, 10.379, 22.156], [3.71, 3.687, 23.683], [8.828, 10.372, 14.839], [4.432, 3.44, 14.261], [3.56, 9.059, 16.238], [2.384, 3.317, 13.332], [5.273, 10.181, 15.382], [1.959, 0.026, 15.636], [1.291, 5.33, 13.389], [9.025, 5.441, 18.104], [7.039, 2.13, 16.311], [5.637, 2.947, 17.862], [1.108, 7.053, 14.777], [8.534, 5.09, 15.034], [7.267, 4.189, 16.213], [2.862, 6.833, 16.085], [10.348, 4.228, 15.164], [3.724, 4.625, 16.074], [0.786, 2.603, 16.929]]}, "structure_after_r2SCAN": {"cell_angstrom": [10.5, 10.5, 29.0], "elements": "Si O O O O Si Si O O O Si O Si O O Si Si O Si Si O O O O O O O Si O O Si O O O O O O O Si O Si Si O O Si O Si O O O O Si O O O O Si O O O Si O O Si O O Si O O Si Si Si O O O O Hf O O Hf Hf O O O O O Hf O O O O O Hf O O O Hf O O O O O O Hf O O Hf Hf Hf O O O O O Hf O O Hf Hf Hf O O Hf O O Hf O O O O Hf Hf O O Hf O Hf O Hf Hf O Hf Hf O Ca Ca O O Ca Ca Ca O Sc O O Sc O Ca O O O", "tags": "11111010010010001101010101001101001111001001101010010010000111100101101111211121121112111212112221221111212212122111111222222121212211222212222211111111111111111", "positions_angstrom": [[10.21, 2.486, 15.514], [7.959, 9.509, 12.218], [2.995, 10.04, 11.659], [9.514, 8.158, 13.607], [8.311, 4.892, 12.978], [1.683, 9.349, 6.039], [9.336, 6.545, 9.776], [3.358, 4.165, 8.634], [4.925, 0.256, 5.796], [8.924, 7.644, 10.887], [9.61, 0.079, 6.223], [5.833, 0.377, 8.263], [1.038, 2.411, 12.953], [0.012, 7.313, 8.915], [5.95, 8.423, 5.467], [5.747, 9.278, 8.533], [7.449, 2.198, 9.977], [3.181, 6.194, 12.833], [7.364, 8.308, 6.311], [4.652, 2.778, 10.906], [2.105, 6.207, 7.882], [-0.051, 3.515, 12.429], [8.967, 1.576, 6.045], [8.63, 2.719, 17.991], [4.511, 8.769, 7.588], [5.913, 9.06, 10.143], [7.072, 8.589, 7.894], [4.584, 9.181, 5.993], [7.195, 0.746, 10.63], [1.113, 1.334, 11.773], [1.116, 0.447, 8.344], [4.403, 4.24, 11.535], [8.209, 4.13, 6.735], [3.106, 8.949, 5.316], [8.836, 6.76, 15.56], [3.398, 0.391, 14.068], [5.974, 2.88, 9.96], [4.657, 1.782, 12.183], [8.014, 2.541, 6.967], [8.266, 6.064, 8.635], [10.087, 7.636, 15.112], [0.682, 6.831, 7.51], [0.907, 7.991, 6.432], [0.264, 9.374, 11.852], [6.617, 9.929, 11.348], [1.533, 2.036, 8.329], [9.34, 8.631, 12.085], [8.243, 2.182, 8.539], [1.963, 5.111, 10.642], [2.145, 10.183, 7.35], [6.48, 2.259, 6.559], [1.446, 10.343, 11.304], [10.131, 0.107, 7.78], [10.202, 5.732, 6.854], [0.508, 1.613, 14.297], [7.892, 6.78, 6.142], [8.597, 5.654, 7.086], [3.987, 2.076, 7.369], [8.492, 9.428, 5.903], [9.685, 5.243, 10.665], [3.438, 5.576, 11.422], [3.853, 6.358, 10.007], [8.345, 3.01, 11.019], [5.31, 1.259, 7.0], [0.48, 10.253, 5.345], [3.505, 2.053, 10.017], [3.064, 2.584, 8.567], [1.295, 10.231, 9.73], [5.49, 9.96, 12.538], [2.675, 5.5, 9.202], [4.066, 0.305, 12.636], [9.107, 4.191, 11.792], [1.713, -0.103, 17.95], [0.124, 2.422, 19.583], [1.758, 9.024, 21.838], [5.09, 0.068, 17.907], [7.07, 9.207, 18.199], [0.025, 7.66, 19.793], [8.756, 9.024, 21.837], [3.52, 9.1, 18.25], [1.754, 6.428, 19.526], [3.508, 8.698, 23.651], [3.482, 7.667, 19.726], [1.723, 4.972, 17.997], [0.052, -0.144, 19.996], [1.754, 1.052, 21.637], [-0.085, 3.911, 18.24], [0.018, 5.116, 19.979], [3.518, 5.133, 19.908], [5.257, 3.773, 21.837], [7.032, 7.737, 19.791], [8.758, 3.776, 21.84], [5.295, 6.668, 19.561], [7.093, 9.924, 16.254], [3.507, 1.006, 23.591], [0.006, 6.258, 23.602], [3.509, 10.137, 22.12], [7.05, 5.222, 20.005], [7.007, 6.256, 23.596], [1.758, 3.776, 21.836], [5.309, 8.043, 17.971], [6.936, -0.035, 19.867], [3.487, -0.06, 19.979], [5.204, 1.341, 19.443], [0.01, 3.446, 23.65], [8.748, 7.994, 18.011], [5.257, 7.552, 23.227], [0.006, 10.139, 22.122], [7.042, 4.042, 18.336], [7.006, 3.447, 23.652], [6.939, 2.483, 19.779], [0.006, 8.7, 23.65], [8.755, 1.053, 21.64], [3.269, 2.378, 19.106], [3.743, 4.07, 17.993], [8.778, 1.745, 15.4], [8.874, -0.006, 18.111], [8.724, 1.348, 19.53], [8.753, 6.606, 19.545], [8.756, 7.553, 23.228], [8.758, 6.304, 21.643], [3.508, 6.256, 23.599], [5.256, 2.301, 23.226], [5.255, 1.052, 21.641], [0.007, 1.006, 23.593], [1.729, 1.14, 19.557], [7.005, 8.698, 23.651], [1.704, 7.768, 17.938], [5.255, 6.3, 21.643], [5.728, 1.6, 14.924], [8.757, 2.301, 23.226], [1.756, 7.554, 23.231], [-0.156, 9.05, 15.924], [5.349, 5.314, 18.062], [0.007, 4.891, 22.128], [5.258, 9.023, 21.835], [3.508, 4.89, 22.126], [7.008, 1.005, 23.598], [-0.034, 9.063, 18.314], [7.008, 4.888, 22.125], [1.756, 6.304, 21.646], [1.757, 2.301, 23.223], [7.008, 10.139, 22.124], [3.507, 3.447, 23.651], [8.602, 10.144, 14.776], [4.314, 3.216, 14.37], [3.331, 8.92, 16.22], [2.306, 3.271, 13.327], [5.081, 9.982, 15.414], [1.77, -0.064, 15.644], [1.208, 5.26, 13.428], [8.827, 5.216, 18.035], [6.922, 1.898, 16.3], [5.443, 2.714, 17.816], [0.96, 6.862, 14.886], [8.327, 4.96, 15.028], [7.069, 3.971, 16.151], [2.738, 6.669, 16.138], [10.121, 4.068, 15.157], [3.537, 4.437, 16.076], [0.61, 2.392, 16.844]]}, "run_times": ["melt and quench of 2 cells with the learned potential PET-MAD, 64 runs (161 atoms): 2,062 to 7,058 s each on 4 vCPUs (AMD EPYC, Intel Xeon).", "r²SCAN relaxation, 128 runs (161 atoms): 92 to 856 s each on 16 vCPUs (AMD EPYC, Intel Xeon).", "HSE06 single point, 4 runs (161 atoms): 427 to 442 s each on 16 vCPUs (AMD EPYC)."]}